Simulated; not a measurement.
{"formula": "HfB12", "space_group": "Fm-3m", "property": "lattice thermal conductivity", "of": {"temperature_K": 600}, "method": {"name": "the phonons' Boltzmann equation with three-phonon, four-phonon and isotope scattering but none by electrons, and wave-like tunnelling between branches, on forces from r²SCAN", "program": "The DFT code, phono3py 4.13 and FourPhonon 1.3, with our own scripts for the force constants", "known_error": "In our test on six metals, against the lattice's part in published calculations that have the electrons' scattering, three came within 15% and three were about 2 to 4 times too high, and four carbides and nitrides that we checked for their high values were 4 to 9 times too high."}, "notes": ["The conductivity is a mean over directions, for the perfect lattice as it is at 0 K, whether or not that survives to this temperature.", "The force constants were fitted to the forces in 46 randomly displaced supercells, without the long-range forces of Born charges, which need a gap.", "In r²SCAN the crystal has no gap, or one of under 0.1 eV. Heat that electrons carry, which is most of a good metal's, is left out, and so is their scattering of phonons. In our test, InAs, InSb and black phosphorus, whose calculated gaps are under 0.1 eV, came within 13% of their measured conductivities. Cu, TiC and θ-TaN came within 15% of the lattice's part in published calculations that have that scattering, but W was 4 times as high. Al was about 2 to 3.5 times as high as published even without it.", "The strongest bonds set the cubic forces' share, which says little of a loosely held atom.", "The carriers' medians are weighted by the heat that each mode carries, and that of the free path needn't be the product of the other two. These medians follow whichever modes still carry the heat, so more scattering can raise them.", "Branches are counted from the lowest at each wavevector.", "The phonons' mesh has 729 wavevectors, and a listed mode's share of the heat is that of all its equivalent wavevectors together. The modes nearest Γ also stand for the longer waves that the mesh misses, so their shares, and those of the lowest frequencies, depend on the mesh.", "Tunnelling between branches is in the conductivity, and is left out of the shares of the heat and of the medians. Tunnelling isn't calculated again for any figure in grains, with one isotope or without four-phonon scattering.", "The grains' walls are taken to scatter every phonon.", "The heat capacity and the diffusivity too are the vibrations' alone.", "The supercells' electrons are smeared by 0.2 eV, which weakens any anomaly that comes from the Fermi surface.", "Wavevectors q are in the reciprocal axes of the conventional cell.", "The values leave out spin–orbit coupling."], "caution": "Some of these results are doubtful; see the notes after them.", "structure": {"cell": {"a": 7.373}, "sites": [["Hf", "4a", 0, 0, 0], ["B", "48i", 0.5, 0.1698, 0.1698]], "relaxed_in": "r²SCAN", "starting_structure": "a calculated one from the Materials Project"}, "values": {"conductivity_W_per_m_K": 5.7, "isotopically_pure_conductivity_W_per_m_K": 5.9, "conductivity_in_100_nm_grains_W_per_m_K": 5.5, "lattice_thermal_diffusivity_mm2_per_s": 1.3, "isochoric_heat_capacity_MJ_per_m3_K": 4.34, "heat_carriers": {"median_free_path_nm": 1.7, "median_speed_km_per_s": 4.6, "median_lifetime_ps": 0.34, "percent_of_heat_capacity_that_carries_half_the_heat": 8.6}, "frequency_below_which_heat_is_carried_cm-1": {"50%": 438, "90%": 695}, "percent_of_heat_by_frequency_cm-1": {"0 to 100": 15, "100 to 200": 2, "200 to 300": 7, "300 to 400": 15, "400 to 500": 20, "500 to 600": 17, "600 to 700": 14, "700 to 800": 4, "800 to 900": 4, "over 900": 2}, "percent_of_heat_by_branch": {"1": 9, "2": 5, "3": 1, "4": 0, "5": 3, "6": 2, "7 to 39": 79}, "modes_that_carry_the_most_heat": [{"branch": 1, "at": "q = (2/9, 2/9, 0)", "equivalent_wavevectors": 12, "frequency_cm-1": 68, "speed_km_per_s": 3.5, "lifetime_ps": 8.5, "percent_of_heat": 2.3}, {"branch": 1, "at": "q = (2/9, 0, 0)", "equivalent_wavevectors": 6, "frequency_cm-1": 62, "speed_km_per_s": 4.3, "lifetime_ps": 8.9, "percent_of_heat": 2.3}, {"branch": 2, "at": "q = (2/9, 0, 0)", "equivalent_wavevectors": 6, "frequency_cm-1": 62, "speed_km_per_s": 4.3, "lifetime_ps": 8.9, "percent_of_heat": 2.3}, {"branch": 2, "at": "q = (1/9, 1/9, 1/9)", "equivalent_wavevectors": 8, "frequency_cm-1": 48, "speed_km_per_s": 4.6, "lifetime_ps": 4.6, "percent_of_heat": 1.9}, {"branch": 1, "at": "q = (1/9, 1/9, 1/9)", "equivalent_wavevectors": 8, "frequency_cm-1": 48, "speed_km_per_s": 4.6, "lifetime_ps": 4.6, "percent_of_heat": 1.9}, {"branch": 11, "at": "q = (5/9, 1/3, 1/9)", "equivalent_wavevectors": 48, "frequency_cm-1": 430, "speed_km_per_s": 9.5, "lifetime_ps": 0.3, "percent_of_heat": 1.8}, {"branch": 9, "at": "q = (1/3, 1/3, 1/9)", "equivalent_wavevectors": 24, "frequency_cm-1": 345, "speed_km_per_s": 12, "lifetime_ps": 0.29, "percent_of_heat": 1.5}, {"branch": 9, "at": "q = (4/9, 2/9, 0)", "equivalent_wavevectors": 24, "frequency_cm-1": 344, "speed_km_per_s": 12, "lifetime_ps": 0.28, "percent_of_heat": 1.5}], "heat_capacity_weighted_anharmonic_linewidth_percent_of_frequency": 6.2, "cubic_forces_at_classical_thermal_displacements_percent_of_harmonic": 19, "four_phonon_percent_of_heat_carrying_phonons_scattering": 15, "tunnelling_percent_of_conductivity": 26}, "ground_state": {"method": "r²SCAN", "program": "dft", "energy_above_hull_meV_per_atom": 52, "magnetic_order": "none"}, "notes_on_the_results": {"notes": ["The conductivity would be 26% higher without four-phonon scattering, and unchanged in the relaxation-time approximation.", "Our own correction for the longest sound waves, which phono3py's mesh samples poorly, gives 3% of the conductivity.", "At 600 K its phonons are strongly damped. Heat then also shifts their frequencies, which is left out, and can change the value by a third or more.", "A separate calculation of its harmonic spectrum, by frozen waves, found no imaginary mode at its own wavevectors."]}, "run_times": {"this_property": ["Drawing of randomly displaced supercells: 1 s on 4 vCPUs (AMD EPYC).", "r²SCAN single point, 50 runs: from 7 s (39 atoms, 60 k-points) to 52 s (65 atoms, 80 k-points) on 16 vCPUs, summing to 14 min.", "phono3py and FourPhonon, phonon Boltzmann transport with three-phonon scattering and randomly sampled four-phonon processes, after a fit of force constants to given forces (13 atoms, 729 three-phonon q-points): 65 s on 16 vCPUs (Intel Xeon).", "Together these used 4.1 vCPU-hours."]}}